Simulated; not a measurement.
{"formula": "MnPd", "space_group": "P4/mmm", "property": "relaxed structure and ground state", "method": {"name": "r²SCANh", "program": "dft", "in_general": "The crystal is relaxed with density functional theory in a plane-wave PAW code, using r²SCANh, a hybrid of r²SCAN with a tenth of exact exchange, with spin. DFT starts from a learned potential's guess (PET-MAD or PET-OMat) where that lies near the starting structure, and from the starting structure too where the guess goes far. A few collinear magnetic orders are tried wherever a moment survives, and the relaxation keeps the starting symmetry unless such an order lowers it. All this is at 0 K, for perfectly ordered crystals, without zero-point energy, spin–orbit coupling, a Hubbard U or long-range dispersion forces. Here r²SCAN relaxes each crystal first and searches its magnetic orders. r²SCANh then relaxes it again on a coarser k-mesh, and its energy is corrected to the usual mesh by the change that r²SCAN shows between the two. That leaves an error of about 2 meV per atom in an insulator, and up to 20 in a metal. Where both functionals give a crystal no moments and a gap of over 0.15 eV, and r²SCAN shows that the coarser mesh displaces its structure, that is corrected in the same way.", "caveats": ["In a magnetic alloy or element, r²SCANh has several states of the d orbitals, and one of lower symmetry may lie below this one. In our tests in HSE06 one did in four of eight such metals, by 0.04 to 0.21 eV per atom. Opposed spins can themselves lower the symmetry and reach such a state, so the difference between the two orders may be off by as much."]}, "notes": ["In a magnetic alloy or element, r²SCANh has several states of the d orbitals, and one of lower symmetry may lie below this one. In our tests in HSE06 one did in four of eight such metals, by 0.04 to 0.21 eV per atom. Opposed spins can themselves lower the symmetry and reach such a state, so the difference between the two orders may be off by as much.", "r²SCANh began from r²SCAN's result, and ran on a coarser k-mesh. Its energy is corrected to the usual mesh by the change that r²SCAN shows between the two, which in a metal leaves it uncertain by 5 to 20 meV per atom."], "structure": {"cell": {"a": 2.89, "c": 3.58}, "sites": [["Mn", "1a", 0, 0, 0], ["Pd", "1d", 0.5, 0.5, 0.5]], "relaxed_in": "r²SCANh", "starting_structure": "a calculated one from the Materials Project", "before_relaxation": {"space_group": "Pm-3m", "cell": {"a": 3.11}, "sites": [["Mn", "1a", 0, 0, 0], ["Pd", "1b", 0.5, 0.5, 0.5]]}}, "values": {"volume_Å3_per_atom": 14.95, "density_g_per_cm3": 8.96, "formation_energy_eV_per_atom": -0.641, "band_gap_eV": 0.0, "magnetic_order": "antiferromagnetic", "net_spin_moment_μB_per_formula_unit": 0.0, "largest_atomic_spin_moment_μB": 4.31}, "measured": ["Measured at an unlisted temperature: a = 2.877 Å and c = 3.585 Å (Philosophical Magazine, Serie 8 16, 1063, 1967; COD 1522067). The relaxed volume is 0.8% larger."], "notes_on_the_results": {"notes": ["Relaxed MnPd: space group P4/mmm, 2 atoms in the primitive cell, 14.95 Å³ per atom, 8.96 g/cm³", "The crystal began in space group Pm-3m with 2 atoms in the primitive cell, and lost some of that symmetry.", "Neighbours: Mn has 8 Pd at 2.72 Å and 4 Mn at 2.89 Å [cuboctahedron]. Pd has 8 Mn at 2.72 Å and 4 Pd at 2.89 Å [cuboctahedron].", "Formation energy: −0.641 eV per atom, from antiferromagnetic δ-Mn (space group Im-3m, not its usual form) and fcc Pd (space group Fm-3m, ferromagnetic in the lowest state that our search found in r²SCANh, unlike the real metal).", "Magnetism: antiferromagnetic, with no net moment. Spins are opposed in all of the Mn–Mn pairs at 2.89 Å and in none at 3.58 Å. The spins form alternating (110) layers, 2.0 Å apart. The moments within atomic spheres, whose radii are about 0.4 of each atom's shortest bond and so grow with it, are Mn ±4.31 μB. r²SCAN searched the magnetic orders from six collinear starts, and its best with opposed spins was then relaxed in r²SCANh, as were parallel spins. In r²SCANh it lies 141 meV per Mn below them, give or take 40 on these k-meshes. In r²SCAN itself, the best order with opposed spins lies 170 meV per Mn below parallel spins.", "r²SCAN had relaxed the crystal to 14.69 Å³ per atom.", "Band gap (r²SCANh): none, so it is a metal."]}, "run_times": {"this_calculation": ["r²SCAN single point, 12 runs (spin-polarised): from 2 s (2 atoms, 500 k-points) to 59 s (8 atoms, 512 k-points, light settings) on 4 vCPUs, summing to 4.0 min.", "r²SCAN relaxation, 4 runs (spin-polarised): from 16 s (4 atoms, 640 k-points, 3 steps) to 65 s (2 atoms, 6,750 k-points, 4 steps) on 4 vCPUs (Intel Xeon), summing to 3.0 min.", "r²SCAN relaxation, 2 runs (4 atoms, spin-polarised, 4 steps): 11 s (15×15×15 k-mesh) and 22 s (3,528 k-points) on 16 vCPUs (Intel Xeon).", "r²SCANh single point, 4 runs (spin-polarised): from 46 s (2 atoms, 2,048 k-points) to 4.0 min (4 atoms, 1,024 k-points) on 16 vCPUs, summing to 9.2 min.", "r²SCANh relaxation, 2 runs (spin-polarised): 3.5 min (2 atoms, 2,048 k-points, 4 steps) and 11 min (4 atoms, 1,024 k-points, 5 steps) on 16 vCPUs.", "Together these used 7.0 vCPU-hours."]}}